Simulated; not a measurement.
{"formula": "KAg5S3", "space_group": "P-62c", "property": "point defect", "of": {"defect": "Ag vacancy", "site": ["Ag", "6g", 0.475, 0, 0]}, "method": {"name": "HSE06 supercell at one k-point, with the atoms held where r²SCAN left them after a search in PBEsol, and corrected for its size", "program": "VASP 6.6.1, with our DFT code for the band gap and the permittivities, and pydefect 0.10.1 for the correction"}, "notes": ["Only the nearest neighbours are listed, so longer bonds may be left out.", "The remaining notes are on the crystal's structure and ground state.", "r²SCAN puts Cu's and Ag's filled d levels too high, so such a compound's gap is typically 0.6 to 1.1 eV too narrow, and can close."], "structure": {"cell": {"a": 13.358, "c": 7.929}, "sites": [["K", "2a", 0, 0, 0], ["K", "4f", "1/3", "2/3", 0.0006], ["Ag", "6g", 0.475, 0, 0], ["Ag", "6h", 0.3085, 0.0036, 0.25], ["Ag", "6h", 0.3574, 0.3579, 0.25], ["Ag", "12i", 0.1541, 0.8208, 0.0004], ["S", "6h", 0.0895, 0.8728, 0.25], ["S", "6h", 0.1167, 0.5397, 0.25], ["S", "6h", 0.449, 0.2239, 0.25]], "relaxed_in": "r²SCAN", "starting_structure": "a measured one from the Crystallography Open Database"}, "values": {"host_band_gap_eV": 1.21, "stable_charges": [1, -1], "further_charges_may_be_stable": true, "transition_levels": [{"charges": "+1/-1", "above_valence_band_eV": 0.18, "below_conduction_band_eV": 1.02}]}, "ground_state": {"method": "r²SCAN", "program": "our DFT code", "energy_above_hull_meV_per_atom": 0, "magnetic_order": "none"}, "notes_on_the_results": {"notes": ["Charges from +1 to −1 were calculated, in a supercell of 108 atoms whose images lie 13.4 Å apart. There, at one mean-value k-point, away from Γ, VASP relaxed 14 defect structures with PBEsol, and then, with r²SCAN, the best at each charge that the defect held. A relaxation stops, often at its first step in the second functional, once it is predicted to gain under 4 meV more in the first or 8 meV in the second, and that gain is counted. One that runs out of steps may have up to 50 meV left. The size correction (after Kumagai and Oba) uses a static permittivity of 8.8 to 10.4 by axis. Of three sites it is on the one that is lowest at a charge of −1, by 0.11 and 0.13 eV in PBEsol. Its other charges were started only there, and on another site its levels may differ. Of the four sites that Ag has, only three were calculated.", "VASP then ran HSE06 on three of the defect's structures and on the perfect cell, with the atoms held. Those are the states that were stable in r²SCAN or might become so, and the hybrid hasn't tested any other charge. The valence-band top is the perfect cell's highest level, moved by r²SCAN's step from its k-point to the true top, and the gap of 1.2 eV is HSE06's by our DFT code.", "As the Fermi level rises through the gap, the defect's charge goes from +1 to −1. (+1/−1) lies 0.18 eV above the valence-band top and 1.02 eV below the conduction-band bottom. It takes more than one electron at once, but there the charge 0 lies 0.01 eV higher, so near that a negative U isn't shown.", "Counting from the valence-band top, the study from r²SCAN's energies, in the same gap, has (+1/0) at 0.12 eV; (0/−1) shallow, about 0.14 eV from the valence-band top by a hydrogen-like model.", "At a charge of −1, its 2 nearest S (at first 2.40 Å away) move about 0.05 Å outwards. At a charge of +1, one S atom nearby moves 1.3 Å towards the site, and then has 1 S at 2.11 Å and 1 Ag at 2.55 Å, while one other S atom moves 1.3 Å towards the site."], "on_the_method": {"known_error": "This sort of defect wasn't checked systematically, but donors' levels deeper than 0.1 eV were 0.3 eV from measured ones on average, and anion vacancies' 0.5 eV."}}, "run_times": {"this_property": ["Our DFT code, r²SCAN single point (54 atoms, 12 k-points): 67 s on 4 vCPUs (Intel Xeon).", "Our DFT code, HSE06 single point, 2 runs (54 atoms, 12 k-points): 7.3 to 8.2 min each on 32 vCPUs (Intel Xeon).", "Our DFT code, r²SCAN single point with band energies (54 atoms, 36 k-points, bands at 4 k-points): 53 s on 16 vCPUs (Intel Xeon).", "Our DFT code, r²SCAN DFPT Γ-point phonons, permittivity and Born charges with their ground state (54 atoms, 36 k-points, 96-point k-mesh for the density and further k-points of its own for the field's response): 31 min on 16 vCPUs (Intel Xeon).", "pydefect, finite-size charge corrections, 16 runs: 2 to 4 s each on 4 vCPUs, summing to 46 s.", "Its runs, timed or not, include those on the perfect crystal, and the semilocal search for the defect's structures."]}}